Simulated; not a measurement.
{"formula": "Zr2Nb4C3P3", "space_group": "C2/c", "property": "relaxed structure and formation energy", "method": {"name": "r²SCAN", "program": "dft", "known_error": "On compounds other than oxides and halides in our tests, it missed measured formation enthalpies by 0.06 eV per atom and volumes by 1.6% on average. Its competing phases and elements may have used any of our builds. Put on one zero, their energies agreed within 0.13 meV per atom in nine of ten, but about one magnetic run in fifty ended in another state."}, "notes": ["A learned potential took the relaxation's first steps, and DFT finished it. No distortion of lower symmetry was looked for, except any that an order of spins or orbitals brings, so the crystal may be unstable against one.", "The hull is built from a list of measured and predicted phases of these elements, in the same method. Most of those were relaxed by a learned potential and then loosely by DFT, which in a few left the potential's cell as it was.", "In our tests the cohesive energies of 22 transition metals missed by 0.4 eV per atom on average, and a compound carries its elements' errors in proportion.", "The states at the Fermi level are averaged over about 0.1 eV.", "A label such as Nb1 counts that element's sites, in the structure's order.", "The formation energy is relative to ω-Zr (lower in r²SCAN than its usual form), bcc Nb, graphite and black P (measured enthalpies usually start from red P or else from white P, which lies higher).", "Our list of phases has no other structure of this formula, so none was compared."], "structure": {"cell": {"a": 10.036, "b": 5.799, "c": 12.241, "beta": 105.84}, "sites": [["Zr", "8f", 0.0474, 0.0824, 0.8943], ["Nb", "8f", 0.1163, 0.4156, 0.0986], ["Nb", "8f", 0.2178, 0.4173, 0.4014], ["C", "4c", 0.25, 0.25, 0], ["C", "8f", 0.0843, 0.2532, 0.5], ["P", "4e", 0, 0.5713, 0.25], ["P", "8f", 0.1729, 0.0898, 0.2502]], "relaxed_in": "r²SCAN", "before_relaxation": {"source": "a calculated one from the Open Quantum Materials Database", "space_group": "C2/c", "cell": {"a": 10.027, "b": 5.788, "c": 12.335, "beta": 105.73}, "sites": [["Zr", "8f", 0.0475, 0.0828, 0.8943], ["Nb", "8f", 0.1166, 0.4152, 0.099], ["Nb", "8f", 0.2178, 0.417, 0.401], ["C", "4c", 0.25, 0.25, 0], ["C", "8f", 0.0844, 0.2536, 0.5], ["P", "4e", 0, 0.5708, 0.25], ["P", "8f", 0.1728, 0.089, 0.2502]]}}, "values": {"formation_energy_eV_per_atom": -1.02, "energy_above_hull_meV_per_atom": 16, "cohesive_energy_eV_per_atom": 6.86, "band_gap_eV": 0.0, "states_at_fermi_level_per_eV_per_atom": 0.26, "unenhanced_sommerfeld_coefficient_mJ_per_K2_per_mol_of_atoms": 0.6, "density_g_per_cm3": 6.62, "volume_Å3_per_atom": 14.28, "magnetic_order": "none", "dimensions_of_bonding": 3, "is_polar": false, "nearest_neighbours_Å": {"Nb–C": 2.24, "Zr–C": 2.31, "Nb–P": 2.6}, "neighbours": {"Zr": "3 C at 2.31 Å, 3 P (1 at 2.62 and 2 at 2.63 Å), 8 Nb at 3.08 to 3.36 Å and 2 Zr at 3.14 and 3.40 Å [ZrC₃P₃ octahedron, angles 83 to 94°]", "Nb1 and Nb2": "3 C at 2.24 to 2.25 Å, 3 P at 2.60 to 2.61 Å, 6 Nb at 3.02 to 3.57 Å and 4 Zr at 3.08 to 3.36 Å [NbC₃P₃ octahedron, angles 78 to 96°]", "C1 and C2": "4 Nb at 2.24 to 2.25 Å and 2 Zr at 2.31 Å", "P1 and P2": "4 Nb at 2.60 to 2.61 Å and 2 Zr at 2.62 to 2.63 Å"}, "lowest_mixture_of_other_formulas": [{"formula": "Nb3CP2", "space_group": "P6_3/mmc", "share_of_atoms": 0.429, "formation_energy_eV_per_atom": -0.986, "structure_is_from": "our own calculations"}, {"formula": "Zr3Nb6C8", "space_group": "P-31m", "share_of_atoms": 0.337, "formation_energy_eV_per_atom": -0.828, "structure_is_from": "our own calculations"}, {"formula": "ZrP", "space_group": "P6_3/mmc", "share_of_atoms": 0.214, "formation_energy_eV_per_atom": -1.557, "structure_is_from": "the Materials Project"}, {"formula": "C", "share_of_atoms": 0.02}], "energy_above_that_mixture_meV_per_atom": 16}, "notes_on_the_results": {"notes": ["Through its 3 C and 3 P, Zr shares a face with 1 Zr, edges with 1 Zr and 8 Nb, and corners with 1 Zr (Zr–C–Zr 180°) and 8 Nb. Through its 3 C and 3 P, each Nb shares a face with 1 Nb, edges with 4 Zr and 5 Nb, and corners with 4 Zr and 5 Nb (Nb–C/P–Nb 139 to 180°).", "No lower state came from starting with parallel spins."]}, "run_times": {"relaxation_and_ground_state": ["The learned potential PET-MAD, first guess at the structure, which DFT may not use (24 atoms): 9 s on 4 vCPUs (AMD EPYC).", "r²SCAN single point (24 atoms, 30 k-points, spin-polarised): 27 s on 4 vCPUs (AMD EPYC).", "r²SCAN single point, 4 runs (24 atoms): from 13 s (100 k-points, spin-polarised, light settings) to 22 s (288 k-points) on 16 vCPUs, summing to 62 s.", "r²SCAN relaxation (24 atoms, 144 k-points, 5 steps): 18 s on 16 vCPUs (AMD EPYC).", "r²SCAN single point with band energies (24 atoms, 144 k-points, bands at 219 k-points): 34 s on 16 vCPUs (AMD EPYC).", "Together these used 33 vCPU-minutes."]}}